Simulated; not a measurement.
{"film": "amorphous Ga–Zn oxide (Ga:Zn = 1:5)", "defect": "an oxygen vacancy", "method": "Plane-wave PAW DFT in VASP 6.6.1, with the potentials In_d, Ga_d_GW, Zn, O and H, at 450 eV, in a periodic amorphous cell of about 72 metal atoms, made self-consistent at the one k-point (¼, ¼, ¼). Each run begins with a rough one in PBEsol, which in a charged cell gives a BRMIX warning, as it starts from neutral atoms. Every run is a single point at a structure that r²SCAN relaxed in our DFT code, in a cell that a learned potential had quenched. A defect's structure is a minimum from a search about one site. It needn't be the lowest there, nor its charge the stable one. The cell has one defect for about 100 O, and a uniform background cancels any charge. Its O are matched to the perfect film's by the least movement, which also names any vacant site, and a distance from the defect is from the nearest of that site and its H. The O K edge is the absorption of X-rays by one O's 1s electron, in the dipole approximation, as the mean of three polarisations. The cell is made self-consistent, without spin, with a whole 1s electron or half of one taken from that O and from the cell, in the meta-GGA r²SCAN or LAK. With that density held, the empty levels are found at four special k-points. A line's energy is its level, plus the cost in total energy of the whole hole in the same functional, plus one constant for each method, which puts crystalline ZnO's highest peak at 537.6 eV, the median of seven published spectra, which span 1.1 eV. Lines are Gaussians, 1 eV wide at half height, and there are no vibrations or excitations of a second electron. Everything is for 528 to 548 eV. The edge is where the cross-section first reaches 0.25 Mb, the mean energy is weighted by it, and a peak is a maximum that stands out by 3% of the highest. An initial-state shift is the depth of r²SCAN's 1s level with no hole, less the mean in the perfect cell. For that, the levels of the half of the atoms that lie furthest from the defect are aligned with the perfect cell's. The O is the hydroxyl's, or at a vacancy the one within 4 Å whose level the vacancy changes most, up or down. It's compared with the O at the same site of the perfect film. A film's spectrum would be the mean over all its O. In, Ga and Zn count as bonded to O within 2.65, 2.35 and 2.5 Å, and to H within 2.45, 2.2 and 2.25, and H to O within 1.3.", "film's_making": "The film is modelled by 7 cubic, periodic and stoichiometric cells of 150 atoms, with no surface and no hydrogen of their own. A learned potential cooled each from a melt, at 30 K/ps from 1,900 to 700 K, at no pressure. Most compositions were cooled more slowly, but those like this one then tend to crystallise. 1 more of this film's cells was dropped for beginning to crystallise. r²SCAN relaxed the cells to zero pressure, though a cube keeps a shear stress of about 1 GPa, and aged them: it put a vacancy (neutral, and +2) or a proton at each O, or a hydride beside each metal atom, relaxed, undid that and relaxed again, and kept any form that was over 0.04 eV lower with no O–O or metal–metal bond. A wider search can still find lower ones. A sputtered or ALD film isn't made so, and its structure may differ.", "known_errors": "At three sites in r²SCAN with a whole hole, a 3×3×3 mesh in place of the four k-points changed the cross-section by 1% on average, and moved the edge and peaks by at most 0.1 eV, though a faint peak can come or go. No larger cell was tried, and no second code has repeated a spectrum.", "lab_check": "Six measured peaks of crystalline β-Ga₂O₃, In₂O₃ and Mg(OH)₂ were compared with our nearest ones. On the scale that we had fixed beforehand, from the highest peaks of ZnO and MgO, r²SCAN's with a whole hole were 1.0 eV off on average, or 30% of the peaks' spacing, which misses our bar of 15%. That matched different peaks of MgO, so after seeing the spectra we set the scale here on ZnO alone. On it the miss is 0.5 eV (15%) with a whole hole in either functional, which is no fresh test. Half a hole does as well on the oxides, but gives no separate first peak in the hydroxide. The heights weren't checked, and we found no measured spectrum of a film like these or of a defect.", "series": "O K edges: oxygen vacancies in amorphous Ga–Zn oxide (Ga:Zn = 1:5)", "cell": {"name": "cell 1, site 76", "atoms_with_no_defect": "Ga12 Zn60 O78", "side_Å": 12.43, "film's_density_g/cm³": 5.27}, "charge": "0", "metals_about_the_vacant_site_in_the_perfect_film": "Zn4", "atoms_within_4_Å_of_the_defect_or_described_below,_by_their_numbers_in_this_cell,_xyz_in_Å": "the vacant site: 0.00 0.00 0.00; Zn 45: -0.89 -0.59 -0.85; Zn 30: -0.20 1.74 -0.73; Zn 66: -1.06 -0.45 1.53; O 131: 0.00 -1.76 -2.12; O 74: -0.48 2.80 0.85; O 123: 0.21 -1.78 2.45; O 144: 2.81 -0.96 1.06; O 101: -2.36 -1.94 -0.88; O 103: 1.40 2.52 -1.53; O 116: -2.32 1.81 -1.42; O 87: -1.13 0.91 2.94; Ga 11: 0.07 2.23 2.45; Zn 21: 1.78 -2.32 -1.84; Zn 47: 1.82 -2.50 1.57; O 146: 1.62 1.31 2.89; O 111: -2.64 -1.42 2.07; Zn 16: -3.30 1.73 0.21; Zn 15: -1.05 -3.31 -1.44; Zn 61: 0.67 -0.32 3.71; Zn 56: 3.76 -0.35 -0.37", "O": "atom 144", "is": "the most changed O within 4 Å", "neighbours_(and_how_many_O_each_metal_has)": "Zn at 1.83 Å (4 O), Zn at 1.90 Å (4 O), Zn at 1.90 Å (4 O)", "from_the_defect_Å": 3.15, "in_the_perfect_film": "Zn at 1.89 Å (4 O), Zn at 1.97 Å (4 O), Zn at 2.01 Å (4 O), Zn at 2.06 Å (5 O)", "moved_from_there_Å": 0.28, "initial-state_shift_in_r²SCAN_eV": -0.82, "of_which_the_change_from_the_perfect_film_eV": -0.78, "absorption_in_the_perfect_film": {"cross-section_in_Mb_at_every_0.5_eV_from_528_eV": {"r²SCAN, whole hole": "0.00 0.00 0.00 0.00 0.00 0.01 0.04 0.11 0.24 0.43 0.66 0.89 0.97 0.87 0.85 0.98 1.06 0.96 0.85 0.79 0.68 0.60 0.53 0.50 0.51 0.50 0.48 0.44 0.39 0.39 0.39 0.38 0.37 0.38 0.39 0.39 0.42 0.43 0.41 0.37 0.35", "r²SCAN, half a hole": "0.00 0.00 0.00 0.00 0.01 0.03 0.08 0.17 0.27 0.41 0.60 0.77 0.82 0.81 0.92 1.05 1.07 1.11 1.20 1.09 0.89 0.76 0.71 0.71 0.67 0.63 0.58 0.52 0.49 0.49 0.48 0.46 0.45 0.45 0.45 0.49 0.51 0.48 0.44 0.41 0.41", "LAK, whole hole": "0.00 0.00 0.00 0.00 0.00 0.02 0.05 0.13 0.27 0.46 0.69 0.90 0.92 0.81 0.83 0.98 1.02 0.92 0.81 0.76 0.66 0.58 0.51 0.48 0.49 0.48 0.46 0.42 0.38 0.37 0.37 0.37 0.36 0.37 0.37 0.38 0.42 0.42 0.40 0.35 0.35"}, "peaks_in_eV_(and_Mb)": {"r²SCAN, whole hole": "533.9 (0.97), 535.9 (1.06), 546.3 (0.43)", "r²SCAN, half a hole": "537.0 (1.20), 545.9 (0.51)", "LAK, whole hole": "533.7 (0.94), 535.9 (1.03), 546.3 (0.42)"}, "edge_eV": {"r²SCAN, whole hole": 532.03, "r²SCAN, half a hole": 531.89, "LAK, whole hole": 531.93}, "mean_energy_eV": {"r²SCAN, whole hole": 538.63, "r²SCAN, half a hole": 538.88, "LAK, whole hole": 538.56}}, "absorption_with_the_defect": {"cross-section_in_Mb_at_every_0.5_eV_from_528_eV": {"r²SCAN, whole hole": "0.00 0.00 0.00 0.00 0.01 0.04 0.11 0.20 0.30 0.47 0.66 0.72 0.70 0.70 0.74 0.81 0.90 0.98 0.94 0.78 0.69 0.66 0.64 0.62 0.57 0.49 0.44 0.41 0.40 0.39 0.37 0.34 0.33 0.31 0.35 0.41 0.43 0.41 0.38 0.36 0.36", "r²SCAN, half a hole": "0.00 0.00 0.00 0.01 0.04 0.09 0.15 0.21 0.32 0.47 0.58 0.63 0.66 0.71 0.72 0.73 0.87 1.10 1.13 0.99 0.87 0.86 0.88 0.84 0.73 0.62 0.56 0.53 0.52 0.51 0.46 0.41 0.37 0.38 0.43 0.48 0.48 0.45 0.42 0.40 0.41", "LAK, whole hole": "0.00 0.00 0.00 0.00 0.01 0.06 0.13 0.22 0.33 0.51 0.68 0.71 0.68 0.67 0.71 0.77 0.88 0.95 0.90 0.77 0.69 0.65 0.62 0.59 0.55 0.47 0.41 0.38 0.37 0.36 0.35 0.33 0.32 0.31 0.35 0.40 0.42 0.39 0.36 0.35 0.35"}, "peaks_in_eV_(and_Mb)": {"r²SCAN, whole hole": "533.5 (0.72), 536.6 (0.99), 546.0 (0.43)", "r²SCAN, half a hole": "536.8 (1.15), 545.7 (0.49)", "LAK, whole hole": "533.3 (0.72), 536.6 (0.95), 545.9 (0.42)"}, "edge_eV": {"r²SCAN, whole hole": 531.79, "r²SCAN, half a hole": 531.74, "LAK, whole hole": 531.65}, "mean_energy_eV": {"r²SCAN, whole hole": 538.66, "r²SCAN, half a hole": 538.91, "LAK, whole hole": 538.56}}, "change_from_the_perfect_film_eV": {"edge": {"r²SCAN, whole hole": -0.24, "r²SCAN, half a hole": -0.15, "LAK, whole hole": -0.28}, "mean energy": {"r²SCAN, whole hole": 0.03, "r²SCAN, half a hole": 0.03, "LAK, whole hole": 0.0}}, "run_times": ["r²SCAN ground state, with core levels and field gradients, in VASP, 2 runs (149 to 150 atoms): 291 to 602 s each on 16 vCPUs (AMD EPYC, Intel Xeon).", "r²SCAN single point with a core hole, and its absorption at that density, in VASP, 2 runs (149 to 150 atoms): 1,160 to 1,554 s each on 16 vCPUs (AMD EPYC, Intel Xeon).", "r²SCAN single point with half a core hole, and its absorption at that density, in VASP, 2 runs (149 to 150 atoms): 1,720 to 1,810 s each on 16 vCPUs (AMD EPYC).", "LAK single point with a core hole, and its absorption at that density, in VASP, 2 runs (149 to 150 atoms): 1,169 to 1,726 s each on 16 vCPUs (AMD EPYC).", "LAK ground state, with core levels and field gradients, in VASP, 2 runs (149 to 150 atoms): 472 to 655 s each on 16 vCPUs (AMD EPYC)."]}